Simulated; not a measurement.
{"material": "Ccce AuSn₄(001) on P6/mmm TaB₂(10-12)", "family": "joints between two conductors", "design": {"substrate": "TaB2", "film": "AuSn4", "fit": 1}, "method": "One abrupt interface between two stoichiometric slabs in vacuum, at 0 K, with the film strained to the substrate. Indices are on the axes of each space group's standard setting. Each crystal was relaxed beforehand in r²SCAN+rVV10 in VASP. The learned potential PET-MAD ranked its faces and endings, and with D3 chose the arrangement, and but for magnetic metals and some other magnets set the film's thinning and inner displacements and each slab's far face, which DFT holds as they are. r²SCAN+rVV10 in our DFT code (PAW, 480 eV, dipole correction) relaxed up to 6 Å on each side of the interface, and the same atoms of each slab alone, for up to three pairs of endings. The values are those of the pair with the highest work of separation less the cost of its two cuts, which is the potential's less what the bare slabs gain in DFT.", "check_against_measurements": {"summary": "The works were compared with published values for 30 pairs. The 6 pairs of solid elements, whose values rest on estimated surface energies, were 0.27 J/m² off (root mean square), but the 24 of a metal on a carbide, nitride or boride, mostly measured as liquid drops and then raised by 28% (the median by which the solid metals' calculated surface energies exceed their liquids' measured surface tensions), were 1.3 J/m² too high on average, and their differences hardly beat predicting none (1.15 against 1.26 J/m²). The work functions of 41 faces, nearly all of elements, were 0.31 eV off, and 0.11 eV too low on average. Works between other compounds, and the distance, are unchecked. About a fifth of the library was added after this comparison: most of its magnets, ordered alloys and semimetals, every crystal of over 24 atoms, and those with Pr, Nd or a noble gas.", "properties": {"work of separation": {"bar": "missed, with an error in a change of 1.18 J/m², against a bar of 0.45 and 1.44 for predicting no change", "least_change_taken_as_resolved": "1.45 J/m²"}, "contact potential": {"bar": "missed, with an error in a change of 0.41 eV, against a bar of 0.30 and 0.82 for predicting no change", "least_change_taken_as_resolved": "0.45 eV"}}}, "warnings": ["Nothing tests how far the two crystals would react in time, or whether this interface could be grown. Other faces, endings or oxygen contents can give very different values."], "caution": "Some of these results are doubtful; see the notes after them.", "substrate": {"formula": "TaB2", "space_group": "P6/mmm", "lattice_lengths_A": [3.082, 3.082, 3.31], "face": "(10-12)", "cells_in_the_ending": 1, "outer_planes_before_relaxing": "Ta, B at 0.5 Å, B at 0.9 Å, Ta at 1.4 Å", "on_the_relaxed_bare_face": "each element's outermost atom lies at a depth of 0.0 Å for Ta and 0.0 Å for B", "bare_work_function_eV": 4.16}, "film": {"formula": "AuSn4", "space_group": "Ccce", "lattice_lengths_A": [6.533, 11.803, 6.516], "face": "(001)", "cells_in_the_ending": 1, "outer_planes_before_relaxing": "Sn₂, Au at 1.1 Å, Sn₂ at 2.2 Å", "on_the_relaxed_bare_face": "each element's outermost atom lies at a depth of 0.0 Å for Sn and 1.3 Å for Au", "note": "The lattice lengths are the unstrained crystal's, and the bare levels the strained film's.", "bare_work_function_eV": 4.24}, "fit": "2 cells of AuSn₄(001) on 4 of TaB₂(10-12), with [100] along [10-1-1], in 77.4 Å² and 136 atoms; the film is strained by +4.5% and −3.9% in the plane and +0.2% along its normal", "values": {"work_of_separation_J_per_m2": 2.53, "shortest_distance_across_A": 2.85, "contact_potential_eV": 0.08}, "standard_errors": {}, "definitions": {"work_of_separation_J_per_m2": "The energy to part the interface into two relaxed slabs, with the film still strained.", "shortest_distance_across_A": "The shortest distance between an atom of the substrate and one of the film.", "contact_potential_eV": "The film's work function less the substrate's, on the bare faces that join."}, "search": ["the learned potential PET-MAD, with D3's dispersion, relaxed 32 placings of 2 pairs of endings, and has a work of separation of 2.40 J/m² for this one", "TaB₂ ends, before relaxing and in one cell of its face, in Ta, B at 0.5 Å, B at 0.9 Å, Ta at 1.4 Å", "AuSn₄ ends, before relaxing and in one cell of its face, in Sn₂, Au at 1.1 Å, Sn₂ at 2.2 Å"], "other_endings": ["in the same DFT with TaB₂ ending in B, B at 0.5 Å, Ta at 0.9 Å, B at 1.4 Å, which ranks 1.13 J/m² behind: contact potential −0.75 eV and work of separation 1.47 J/m², with a bare work function of 4.99 eV for TaB₂ and Sn–B nearest across (its joined cell's furthest atom, of Sn, moved 1.32 Å; less sure, for a rearranged joined cell and a slab that may have changed form)"], "bonding": "shortest distance across 2.85 Å (Au–Ta, the film's atom first); contacts within 1.17 times their covalent radii and 0.7 Å of both atoms' shortest: Au–Ta 5.2 per nm² at 2.85–3.03 Å, Sn–Ta 19.4 per nm² at 2.91–3.27 Å", "structure": {"cell_A": [[0.0, 6.281, 0.0], [-12.328, 0.0, 0.0], [0.0, 0.0, 38.4]], "symbols": "B B Ta B B Ta B B Ta B B Ta B B Ta B B Ta B B Ta B B Ta B B Ta B B Ta B B Ta B B Ta B B Ta B B Ta B B Ta B B Ta B B Ta B B Ta B B Ta B B Ta B B Ta B B Ta B B Ta B B Ta B B Ta B B Ta B B Ta B B Ta B B Ta B B Ta B B Ta B B Ta Sn Sn Au Sn Sn Sn Sn Au Sn Sn Sn Sn Au Sn Sn Sn Sn Au Sn Sn Sn Sn Au Sn Sn Sn Sn Au Sn Sn Sn Sn Au Sn Sn Sn Sn Au Sn Sn", "substrate_atoms": 96, "positions_from_the_learned_potential_A": [[-6.16, 4.45, 7.26], [-7.7, 5.24, 7.51], [-7.7, 2.97, 8.09], [-7.7, 0.52, 8.31], [-9.25, 1.27, 8.76], [-6.16, 5.21, 9.44], [-6.16, 2.79, 9.87], [-7.71, 3.58, 10.34], [-7.7, 1.2, 10.77], [-7.7, 5.12, 11.27], [-9.25, 5.88, 11.73], [-6.16, 3.49, 12.18], [-6.17, 1.1, 12.65], [-7.7, 1.85, 13.12], [-7.7, 5.75, 13.61], [-7.7, 3.36, 14.07], [-9.25, 4.13, 14.54], [-6.16, 1.74, 14.99], [-6.17, 5.66, 15.48], [-7.71, 0.15, 15.93], [-7.71, 4.04, 16.37], [-7.71, 1.72, 16.98], [-9.24, 2.45, 17.26], [-9.27, 0.17, 17.68], [-3.08, 4.45, 7.26], [-4.62, 5.24, 7.51], [-4.62, 2.97, 8.09], [-4.62, 0.52, 8.31], [-6.16, 1.27, 8.76], [-3.08, 5.21, 9.44], [-3.08, 2.79, 9.87], [-4.62, 3.58, 10.34], [-4.62, 1.2, 10.77], [-4.62, 5.12, 11.27], [-6.16, 5.88, 11.73], [-3.08, 3.49, 12.18], [-3.09, 1.1, 12.64], [-4.63, 1.85, 13.12], [-4.63, 5.74, 13.6], [-4.63, 3.37, 14.07], [-6.16, 4.13, 14.54], [-3.09, 1.74, 14.96], [-3.08, 5.66, 15.46], [-4.62, 0.14, 15.91], [-4.62, 4.04, 16.37], [-4.6, 1.72, 16.92], [-6.16, 2.43, 17.26], [-6.14, 0.13, 17.7], [-12.33, 4.45, 7.26], [-1.54, 5.24, 7.51], [-1.54, 2.97, 8.09], [-1.54, 0.52, 8.31], [-3.08, 1.27, 8.76], [-12.33, 5.21, 9.44], [-12.33, 2.79, 9.87], [-1.54, 3.58, 10.34], [-1.54, 1.2, 10.77], [-1.54, 5.12, 11.27], [-3.08, 5.88, 11.73], [-0.0, 3.49, 12.18], [-12.33, 1.1, 12.64], [-1.54, 1.85, 13.11], [-1.54, 5.75, 13.59], [-1.54, 3.37, 14.06], [-3.09, 4.13, 14.52], [-12.33, 1.74, 14.96], [-0.0, 5.66, 15.47], [-1.54, 0.16, 15.9], [-1.55, 4.04, 16.35], [-1.54, 1.74, 16.88], [-3.08, 2.44, 17.24], [-3.06, 0.15, 17.65], [-9.24, 4.45, 7.26], [-10.78, 5.24, 7.51], [-10.79, 2.97, 8.09], [-10.79, 0.52, 8.31], [-12.33, 1.27, 8.76], [-9.25, 5.21, 9.44], [-9.25, 2.79, 9.87], [-10.79, 3.58, 10.34], [-10.79, 1.2, 10.77], [-10.79, 5.12, 11.27], [-12.33, 5.88, 11.73], [-9.25, 3.49, 12.18], [-9.24, 1.1, 12.65], [-10.78, 1.85, 13.12], [-10.78, 5.75, 13.6], [-10.78, 3.37, 14.07], [-12.33, 4.13, 14.52], [-9.24, 1.74, 14.98], [-9.25, 5.66, 15.49], [-10.79, 0.16, 15.92], [-10.8, 4.05, 16.37], [-10.8, 1.75, 16.9], [-0.01, 2.46, 17.22], [-0.02, 0.18, 17.68], [-11.26, 1.72, 31.12], [-8.19, 1.06, 31.14], [-0.49, 6.11, 29.92], [-11.16, 3.99, 29.22], [-8.33, 5.08, 29.22], [-11.14, 0.98, 28.0], [-8.34, 1.81, 28.01], [-0.49, 2.97, 26.96], [-11.17, 5.05, 25.87], [-8.3, 4.02, 25.87], [-11.17, 1.9, 24.8], [-8.3, 0.88, 24.81], [-0.45, 6.05, 23.83], [-10.71, 6.08, 21.88], [-7.96, 5.17, 22.61], [-12.2, 3.57, 22.5], [-8.37, 2.24, 21.6], [-10.82, 4.71, 19.33], [-10.83, 1.91, 19.63], [-8.01, 4.41, 19.33], [-5.09, 4.86, 31.12], [-2.03, 4.2, 31.14], [-6.66, 2.97, 29.92], [-4.99, 0.85, 29.22], [-2.17, 1.94, 29.22], [-4.98, 4.12, 28.0], [-2.18, 4.95, 28.01], [-6.66, 6.11, 26.96], [-5.01, 1.9, 25.87], [-2.14, 0.88, 25.87], [-5.01, 5.04, 24.8], [-2.13, 4.02, 24.81], [-6.66, 3.0, 23.83], [-5.07, 1.01, 22.71], [-2.14, 1.59, 22.64], [-4.33, 5.17, 19.94], [-1.72, 1.55, 19.78], [-6.72, 0.25, 20.53], [-5.6, 2.56, 19.54], [-1.37, 4.44, 19.35]], "relaxed_positions_A": [[-6.16, 4.45, 7.26], [-7.7, 5.24, 7.51], [-7.7, 2.97, 8.09], [-7.7, 0.52, 8.31], [-9.25, 1.27, 8.76], [-6.16, 5.21, 9.44], [-6.16, 2.79, 9.87], [-7.71, 3.58, 10.34], [-7.7, 1.2, 10.77], [-7.7, 5.12, 11.27], [-9.25, 5.88, 11.73], [-6.16, 3.49, 12.18], [-6.17, 1.12, 12.65], [-7.71, 1.87, 13.11], [-7.71, 5.77, 13.59], [-7.71, 3.41, 14.06], [-9.25, 4.17, 14.55], [-6.17, 1.79, 14.96], [-6.17, 5.71, 15.51], [-7.71, 0.2, 15.95], [-7.71, 4.06, 16.35], [-7.71, 1.78, 17.04], [-9.25, 2.49, 17.26], [-9.28, 0.24, 17.7], [-3.08, 4.45, 7.26], [-4.62, 5.24, 7.51], [-4.62, 2.97, 8.09], [-4.62, 0.52, 8.31], [-6.16, 1.27, 8.76], [-3.08, 5.21, 9.44], [-3.08, 2.79, 9.87], [-4.62, 3.58, 10.34], [-4.62, 1.2, 10.77], [-4.62, 5.12, 11.27], [-6.16, 5.88, 11.73], [-3.08, 3.49, 12.18], [-3.09, 1.12, 12.64], [-4.63, 1.87, 13.11], [-4.63, 5.77, 13.59], [-4.63, 3.41, 14.06], [-6.17, 4.17, 14.54], [-3.09, 1.79, 14.93], [-3.09, 5.71, 15.5], [-4.63, 0.2, 15.94], [-4.63, 4.08, 16.36], [-4.63, 1.78, 16.92], [-6.16, 2.48, 17.29], [-6.16, 0.22, 17.73], [-12.33, 4.45, 7.26], [-1.54, 5.24, 7.51], [-1.54, 2.97, 8.09], [-1.54, 0.52, 8.31], [-3.08, 1.27, 8.76], [-12.33, 5.21, 9.44], [-12.33, 2.79, 9.87], [-1.54, 3.58, 10.34], [-1.54, 1.2, 10.77], [-1.54, 5.12, 11.27], [-3.08, 5.88, 11.73], [0.0, 3.49, 12.18], [-12.33, 1.12, 12.64], [-1.54, 1.87, 13.1], [-1.54, 5.78, 13.59], [-1.54, 3.41, 14.05], [-3.09, 4.17, 14.53], [-12.33, 1.79, 14.93], [-0.0, 5.72, 15.5], [-1.55, 0.21, 15.92], [-1.55, 4.09, 16.33], [-1.55, 1.81, 16.91], [-3.09, 2.5, 17.22], [-3.06, 0.25, 17.72], [-9.24, 4.45, 7.26], [-10.78, 5.24, 7.51], [-10.79, 2.97, 8.09], [-10.79, 0.52, 8.31], [-12.33, 1.27, 8.76], [-9.25, 5.21, 9.44], [-9.25, 2.79, 9.87], [-10.79, 3.58, 10.34], [-10.79, 1.2, 10.77], [-10.79, 5.12, 11.27], [-12.33, 5.88, 11.73], [-9.25, 3.49, 12.18], [-9.25, 1.12, 12.65], [-10.78, 1.87, 13.11], [-10.79, 5.77, 13.6], [-10.79, 3.41, 14.06], [-12.33, 4.17, 14.53], [-9.25, 1.79, 14.95], [-9.25, 5.72, 15.5], [-10.79, 0.21, 15.93], [-10.8, 4.09, 16.36], [-10.8, 1.82, 16.93], [-0.02, 2.52, 17.22], [-0.02, 0.27, 17.71], [-11.1, 1.46, 31.17], [-8.03, 0.81, 31.19], [-0.34, 5.85, 29.97], [-11.0, 3.74, 29.27], [-8.17, 4.83, 29.27], [-10.99, 0.72, 28.04], [-8.18, 1.56, 28.05], [-0.33, 2.71, 27.0], [-11.01, 4.79, 25.91], [-8.14, 3.77, 25.91], [-11.01, 1.65, 24.85], [-8.14, 0.63, 24.86], [-0.27, 5.78, 23.87], [-10.59, 5.91, 21.91], [-7.87, 4.92, 22.69], [-11.86, 3.3, 22.51], [-7.99, 2.1, 21.26], [-10.84, 4.74, 19.32], [-10.72, 1.85, 19.86], [-8.07, 4.34, 19.25], [-4.93, 4.6, 31.17], [-1.87, 3.95, 31.19], [-6.5, 2.71, 29.97], [-4.83, 0.6, 29.27], [-2.01, 1.68, 29.27], [-4.82, 3.86, 28.04], [-2.02, 4.7, 28.05], [-6.5, 5.85, 27.0], [-4.85, 1.65, 25.91], [-1.98, 0.63, 25.91], [-4.85, 4.79, 24.85], [-1.97, 3.77, 24.86], [-6.53, 2.74, 23.83], [-4.89, 0.76, 22.75], [-1.96, 1.39, 22.79], [-4.5, 4.61, 19.38], [-1.51, 1.52, 19.95], [-6.51, -0.17, 20.62], [-4.65, 1.75, 19.82], [-1.35, 4.42, 19.27]], "largest_force_eV_per_A": 0.038}, "notes_on_the_results": {"warnings": ["The joined cell has rearranged, moving an atom of Sn in AuSn₄ by 3.8 Å, and another search could end elsewhere.", "In the joined cell, through much of the slab of AuSn₄, some distances between neighbours have changed by about 0.6 Å beyond any strain, so it may no longer have the structure that is named."]}, "run_times": ["structure search with the learned potential PET-MAD and D3 (136 atoms): 299 s on 16 vCPUs (AMD EPYC).", "r²SCAN+rVV10 relaxation of a slab in our DFT code, 5 runs (40 to 136 atoms): 75 to 843 s each on 16 vCPUs (Intel Xeon).", "r²SCAN+rVV10 single point of a slab in our DFT code, 5 runs (40 to 136 atoms): 86 to 500 s each on 16 vCPUs (Intel Xeon)."]}